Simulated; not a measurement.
{"formula": "MnNi4Ge", "space_group": "C2/m", "property": "magnetic ground state among collinear orders", "method": {"name": "r²SCAN", "program": "dft", "known_error": "On metals of V to Ni other than oxides and halides in our tests, it told rightly whether a magnet has a net moment or is an antiferromagnet in 82 of 96, made strong magnets' net moments 14% too large on average, and gave moments to 13 of 22 that have no magnetic order. Its competing phases and elements may have used any of our builds. Put on one zero, their energies agreed within 0.13 meV per atom in nine of ten, but about one magnetic run in fifty ended in another state."}, "notes": ["The moments are spins alone, and a site's is that within a sphere whose radius is about 0.4 of its atom's shortest bond.", "A label such as Ni1 counts that element's sites, in the structure's order.", "Plain r²SCAN's moments in the antiferromagnetic metals that we tested were about right where the measured ones are large, but 1 to 2 μB too high where those are about 2 μB or less. Plain r²SCAN also gives moments, small or large, to many metals that have no magnetic order."], "caution": "Some of these results are doubtful; see the notes after them.", "structure": {"cell": {"a": 7.982, "b": 3.475, "c": 5.169, "beta": 108.12}, "sites": [["Mn", "2a", 0, 0, 0], ["Ni", "4i", 0.3336, 0, 0.1661], ["Ni", "4i", 0.3342, 0, 0.6655], ["Ge", "2c", 0, 0, 0.5]], "relaxed_in": "r²SCAN", "starting_structure": "a calculated one from the Alexandria database"}, "values": {"magnetic_order": "antiferromagnetic", "kind_of_order_is_decided_in_this_method": true, "net_moment_μB_per_formula_unit": 0.0, "site_moments_μB": {"Mn": [3.45, -3.45], "Ni1": [0.22, -0.22], "Ni2": [0.41, -0.41], "Ge": [0.04, -0.04]}, "list_of_orders": [{"order": "the ground state's order (spins opposed in none of the Mn–Mn pairs at 3.48 Å, all at 4.38 Å and none at 5.14 Å)", "energy_meV_per_magnetic_atom": -56}, {"order": "parallel spins", "energy_meV_per_magnetic_atom": 0}, {"order": "spins opposed in none of the Mn–Mn pairs at 3.48 Å, all at 4.38 Å and all at 5.14 Å", "energy_meV_per_magnetic_atom": 28}, {"order": "spins opposed in half of the Mn–Mn pairs at 3.48 Å, 3/4 at 4.38 Å and none at 5.14 Å", "energy_meV_per_magnetic_atom": 70}, {"order": "spins opposed in all of the Mn–Mn pairs at 3.48 Å, half at 4.38 Å and none at 5.14 Å", "energy_meV_per_magnetic_atom": 143}]}, "ground_state": {"method": "r²SCAN", "program": "dft", "energy_above_hull_meV_per_atom": 62}, "notes_on_the_results": {"notes": ["By their coarse meshes of k-points, the list's energies can be several meV off.", "Spins are parallel out to 3.48 Å, and opposed in all of the Mn–Mn pairs at 4.35 Å and in none at 5.17 Å. The spins form alternating (100) layers, 3.8 Å apart.", "This is the lowest state found from eight collinear starts. The list's distances and energies, per Mn, are from rougher runs with fewer k-points, on the structure relaxed from parallel spins. With the two compared states relaxed and with the full k-points, this state lies 60 meV per Mn below parallel spins. The list leaves out further states, from +87 up."]}}